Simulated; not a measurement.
{"material": "Si₀.₁₅₆₂₅Ge₀.₈₄₃₇₅/Si on Si(110)", "family": "junctions of silicon, germanium and tin", "design": {"substrate": "Si", "face": "110", "first": "Si0.15625Ge0.84375", "second": "Si"}, "junction": "Si₀.₁₅₆₂₅Ge₀.₈₄₃₇₅/Si on Si(110)", "substrate": "Si", "face": "110", "method": "VASP. Each layer is strained to the substrate's lattice and relaxed in r²SCAN+rVV10. Its band edges are HSE06's, plus the shift that spin–orbit coupling gives the valence edge in r²SCAN. A superlattice of the two, relaxed in r²SCAN, lines them up. An alloy's conduction edge is the centre of its lowest unfolded valley. Its valence edge comes from the centre of its cell's three top levels, split again by the standard three-band formula, with its parents' calculated splitting under this strain and the cell's own strength of spin–orbit coupling.", "check_against_measurements": {"summary": "Against 19 measured junctions on (001), the barrier for holes missed by 0.10 eV on average, which passed narrowly. Most were measured by only one laboratory each, 17 have pure silicon as one side, and only three differ in tin, by up to 10%. The four barriers for electrons all join silicon to alloys with at most 35% germanium, so those in germanium-rich or tin alloys are unchecked, as are junctions of germanium with its tin alloys, the (110) face and the gaps.", "properties": {"barrier for holes": {"bar": "met", "least_change_taken_as_resolved": "0.2 eV"}, "barrier for electrons": {"bar": "missed, with only four measured junctions against the six needed, though those were 0.05 eV off on average", "least_change_taken_as_resolved": "0.2 eV"}}}, "limits": "The atoms are at rest and the interfaces abrupt. Each layer is taken as coherent and uniform, whether or not it could be grown so. This method's gaps are mostly too small, by up to about 0.3 eV in cubic III–V compounds, 0.5 in cubic II–VI ones and 0.9 in ZnO, so it can close a narrow gap that is really open. Against the centre of the top levels in cells of 256 atoms, in r²SCAN without spin–orbit coupling, an alloy's valence edge was mostly within 0.04 eV, but up to 0.12 too low in alloys of very unlike anions, whose highest, partly localised level lay up to 0.18 above it. The small cell also mixes the valleys, so the conduction edge can lie 0.3 eV above the cell's lowest level, and is then uncertain by about 0.1.", "definition": "A barrier is the step in energy that a carrier meets in passing from the first layer into the second, as the mean of the superlattice's two interfaces. For electrons it is the second layer's conduction edge less the first's, and for holes the first layer's valence edge less the second's.", "barriers_eV": {"HSE06": {"electrons": -0.14, "holes": 0.861}, "HSE06 with spin–orbit coupling": {"electrons": -0.14, "holes": 0.9}}, "alignment_as_calculated": "of type II, with electrons in the second layer and holes in the first, whose edges lie 0.22 eV apart, though its smaller barrier is near enough to zero for the method's error to change the type", "first_layer": {"material": "Si0.15625Ge0.84375", "cell": "one special quasirandom structure of 32 atoms", "unstrained_a_by_Vegards_law_A": 5.616, "mean_strain_in_plane_percent": -3.28, "strain_along_growth_axis_percent": 1.62, "mean_tensile_stress_in_plane_GPa": -6.4, "mean_bond_lengths_A": {"Ge–Ge": 2.405, "Si–Ge": 2.364, "Si–Si": 2.349}, "band_gap_eV": {"HSE06": 0.417, "HSE06 with spin–orbit coupling": 0.362}, "HSE06_valleys_above_conduction_edge_eV": {"X": [0.56, 0.58, 0.0], "Δ": [0.45, 0.45, 0.03], "L": [0.89, 0.91, 0.25, 0.26], "Γ": [1.1]}, "splitting_of_top_two_valence_bands_from_its_parents_under_this_strain_eV": 0.136, "small_cells_own_highest_level_above_the_valence_edge_eV": 0.005, "structure_before_relaxing": {"cell_A": [[7.682, 0.0, 0.0], [0.0, 10.864, 0.0], [0.0, 0.0, 8.103]], "symbols": ["Si", "Ge", "Ge", "Ge", "Ge", "Ge", "Si", "Si", "Si", "Ge", "Ge", "Ge", "Ge", "Ge", "Ge", "Ge", "Ge", "Ge", "Ge", "Ge", "Ge", "Ge", "Ge", "Ge", "Si", "Ge", "Ge", "Ge", "Ge", "Ge", "Ge", "Ge"], "positions_A": [[0.0, 0.0, 1.013], [0.0, 1.358, 3.038], [1.92, 2.716, 3.038], [1.92, 4.074, 1.013], [0.0, 0.0, 5.064], [0.0, 1.358, 7.09], [1.92, 2.716, 7.09], [1.92, 4.074, 5.064], [0.0, 5.432, 1.013], [0.0, 6.79, 3.038], [1.92, 8.148, 3.038], [1.92, 9.506, 1.013], [0.0, 5.432, 5.064], [0.0, 6.79, 7.09], [1.92, 8.148, 7.09], [1.92, 9.506, 5.064], [3.841, 0.0, 1.013], [3.841, 1.358, 3.038], [5.762, 2.716, 3.038], [5.762, 4.074, 1.013], [3.841, 0.0, 5.064], [3.841, 1.358, 7.09], [5.762, 2.716, 7.09], [5.762, 4.074, 5.064], [3.841, 5.432, 1.013], [3.841, 6.79, 3.038], [5.762, 8.148, 3.038], [5.762, 9.506, 1.013], [3.841, 5.432, 5.064], [3.841, 6.79, 7.09], [5.762, 8.148, 7.09], [5.762, 9.506, 5.064]]}, "structure_after_relaxing": {"cell_A": [[7.682, 0.0, 0.0], [0.0, 10.864, 0.0], [0.0, 0.0, 8.071]], "symbols": ["Si", "Ge", "Ge", "Ge", "Ge", "Ge", "Si", "Si", "Si", "Ge", "Ge", "Ge", "Ge", "Ge", "Ge", "Ge", "Ge", "Ge", "Ge", "Ge", "Ge", "Ge", "Ge", "Ge", "Si", "Ge", "Ge", "Ge", "Ge", "Ge", "Ge", "Ge"], "positions_A": [[0.009, 0.031, 1.005], [0.007, 1.328, 2.999], [1.916, 2.768, 3.044], [1.921, 4.071, 0.98], [0.003, 0.026, 5.047], [0.03, 1.348, 7.089], [1.914, 2.76, 7.046], [1.915, 4.032, 5.071], [0.007, 5.441, 1.006], [0.008, 6.735, 3.002], [1.917, 8.162, 3.015], [1.896, 9.509, 1.009], [0.029, 5.429, 5.05], [0.003, 6.742, 7.089], [1.917, 8.162, 7.075], [1.919, 9.473, 5.044], [3.833, 0.036, 1.004], [3.835, 1.352, 3.028], [5.767, 2.742, 3.015], [5.761, 4.099, 1.008], [3.838, 0.024, 5.048], [3.811, 1.373, 7.06], [5.767, 2.742, 7.074], [5.766, 4.049, 5.045], [3.834, 5.442, 1.006], [3.833, 6.74, 2.999], [5.765, 8.154, 3.017], [5.787, 9.518, 1.006], [3.811, 5.425, 5.05], [3.838, 6.748, 7.092], [5.765, 8.158, 7.072], [5.763, 9.477, 5.047]]}}, "second_layer": {"material": "Si", "cell": "four atoms", "unstrained_a_by_Vegards_law_A": 5.432, "mean_strain_in_plane_percent": 0.0, "strain_along_growth_axis_percent": -0.0, "mean_tensile_stress_in_plane_GPa": 0.0, "mean_bond_lengths_A": {"Si–Si": 2.352}, "band_gap_eV": {"HSE06": 1.138, "HSE06 with spin–orbit coupling": 1.123}, "HSE06_valleys_above_conduction_edge_eV": {"Δ": [-0.0, -0.0, 0.0], "X": [0.15, 0.15, 0.15], "L": [1.1, 1.1, 1.1, 1.1], "Γ": [2.18]}, "r2SCAN_splitting_of_top_two_valence_bands_eV": 0.0, "structure_before_relaxing": {"cell_A": [[3.841, 0.0, 0.0], [0.0, 5.432, 0.0], [0.0, 0.0, 3.841]], "symbols": ["Si", "Si", "Si", "Si"], "positions_A": [[0.0, 0.0, 0.96], [0.0, 1.358, 2.881], [1.92, 2.716, 2.881], [1.92, 4.074, 0.96]]}, "structure_after_relaxing": {"cell_A": [[3.841, 0.0, 0.0], [0.0, 5.432, 0.0], [0.0, 0.0, 3.841]], "symbols": ["Si", "Si", "Si", "Si"], "positions_A": [[0.0, 0.0, 0.96], [0.0, 1.358, 2.881], [1.92, 2.716, 2.881], [1.92, 4.074, 0.96]]}}, "superlattice_before_relaxing": {"cell_A": [[7.682, 0.0, 0.0], [0.0, 10.864, 0.0], [0.0, 0.0, 31.507]], "symbols": ["Si", "Ge", "Ge", "Ge", "Ge", "Ge", "Si", "Si", "Si", "Ge", "Ge", "Ge", "Ge", "Ge", "Ge", "Ge", "Ge", "Ge", "Ge", "Ge", "Ge", "Ge", "Ge", "Ge", "Si", "Ge", "Ge", "Ge", "Ge", "Ge", "Ge", "Ge", "Si", "Ge", "Ge", "Ge", "Ge", "Ge", "Si", "Si", "Si", "Ge", "Ge", "Ge", "Ge", "Ge", "Ge", "Ge", "Ge", "Ge", "Ge", "Ge", "Ge", "Ge", "Ge", "Ge", "Si", "Ge", "Ge", "Ge", "Ge", "Ge", "Ge", "Ge", "Si", "Si", "Si", "Si", "Si", "Si", "Si", "Si", "Si", "Si", "Si", "Si", "Si", "Si", "Si", "Si", "Si", "Si", "Si", "Si", "Si", "Si", "Si", "Si", "Si", "Si", "Si", "Si", "Si", "Si", "Si", "Si", "Si", "Si", "Si", "Si", "Si", "Si", "Si", "Si", "Si", "Si", "Si", "Si", "Si", "Si", "Si", "Si", "Si", "Si", "Si", "Si", "Si", "Si", "Si", "Si", "Si", "Si", "Si", "Si", "Si", "Si", "Si", "Si"], "positions_A": [[0.009, 0.031, 1.005], [0.007, 1.328, 2.999], [1.916, 2.768, 3.044], [1.921, 4.071, 0.98], [0.003, 0.026, 5.047], [0.03, 1.348, 7.089], [1.914, 2.76, 7.046], [1.915, 4.032, 5.071], [0.007, 5.441, 1.006], [0.008, 6.735, 3.002], [1.917, 8.162, 3.015], [1.896, 9.509, 1.009], [0.029, 5.429, 5.05], [0.003, 6.742, 7.089], [1.917, 8.162, 7.075], [1.919, 9.473, 5.044], [3.833, 0.036, 1.004], [3.835, 1.352, 3.028], [5.767, 2.742, 3.015], [5.761, 4.099, 1.008], [3.838, 0.024, 5.048], [3.811, 1.373, 7.06], [5.767, 2.742, 7.074], [5.766, 4.049, 5.045], [3.834, 5.442, 1.006], [3.833, 6.74, 2.999], [5.765, 8.154, 3.017], [5.787, 9.518, 1.006], [3.811, 5.425, 5.05], [3.838, 6.748, 7.092], [5.765, 8.158, 7.072], [5.763, 9.477, 5.047], [0.009, 0.031, 9.076], [0.007, 1.328, 11.071], [1.916, 2.768, 11.115], [1.921, 4.071, 9.051], [0.003, 0.026, 13.119], [0.03, 1.348, 15.16], [1.914, 2.76, 15.117], [1.915, 4.032, 13.142], [0.007, 5.441, 9.077], [0.008, 6.735, 11.073], [1.917, 8.162, 11.086], [1.896, 9.509, 9.08], [0.029, 5.429, 13.121], [0.003, 6.742, 15.16], [1.917, 8.162, 15.146], [1.919, 9.473, 13.116], [3.833, 0.036, 9.076], [3.835, 1.352, 11.099], [5.767, 2.742, 11.086], [5.761, 4.099, 9.08], [3.838, 0.024, 13.119], [3.811, 1.373, 15.131], [5.767, 2.742, 15.145], [5.766, 4.049, 13.116], [3.834, 5.442, 9.077], [3.833, 6.74, 11.071], [5.765, 8.154, 11.088], [5.787, 9.518, 9.077], [3.811, 5.425, 13.121], [3.838, 6.748, 15.163], [5.765, 8.158, 15.143], [5.763, 9.477, 13.118], [0.0, 0.0, 17.103], [0.0, 1.358, 19.023], [1.92, 2.716, 19.023], [1.92, 4.074, 17.103], [0.0, 0.0, 20.944], [0.0, 1.358, 22.864], [1.92, 2.716, 22.864], [1.92, 4.074, 20.944], [0.0, 0.0, 24.785], [0.0, 1.358, 26.705], [1.92, 2.716, 26.705], [1.92, 4.074, 24.785], [0.0, 0.0, 28.626], [0.0, 1.358, 30.546], [1.92, 2.716, 30.546], [1.92, 4.074, 28.626], [0.0, 5.432, 17.103], [0.0, 6.79, 19.023], [1.92, 8.148, 19.023], [1.92, 9.506, 17.103], [0.0, 5.432, 20.944], [0.0, 6.79, 22.864], [1.92, 8.148, 22.864], [1.92, 9.506, 20.944], [0.0, 5.432, 24.785], [0.0, 6.79, 26.705], [1.92, 8.148, 26.705], [1.92, 9.506, 24.785], [0.0, 5.432, 28.626], [0.0, 6.79, 30.546], [1.92, 8.148, 30.546], [1.92, 9.506, 28.626], [3.841, 0.0, 17.103], [3.841, 1.358, 19.023], [5.762, 2.716, 19.023], [5.762, 4.074, 17.103], [3.841, 0.0, 20.944], [3.841, 1.358, 22.864], [5.762, 2.716, 22.864], [5.762, 4.074, 20.944], [3.841, 0.0, 24.785], [3.841, 1.358, 26.705], [5.762, 2.716, 26.705], [5.762, 4.074, 24.785], [3.841, 0.0, 28.626], [3.841, 1.358, 30.546], [5.762, 2.716, 30.546], [5.762, 4.074, 28.626], [3.841, 5.432, 17.103], [3.841, 6.79, 19.023], [5.762, 8.148, 19.023], [5.762, 9.506, 17.103], [3.841, 5.432, 20.944], [3.841, 6.79, 22.864], [5.762, 8.148, 22.864], [5.762, 9.506, 20.944], [3.841, 5.432, 24.785], [3.841, 6.79, 26.705], [5.762, 8.148, 26.705], [5.762, 9.506, 24.785], [3.841, 5.432, 28.626], [3.841, 6.79, 30.546], [5.762, 8.148, 30.546], [5.762, 9.506, 28.626]]}, "superlattice_after_relaxing": {"cell_A": [[7.682, 0.0, 0.0], [0.0, 10.864, 0.0], [0.0, 0.0, 31.507]], "symbols": ["Si", "Ge", "Ge", "Ge", "Ge", "Ge", "Si", "Si", "Si", "Ge", "Ge", "Ge", "Ge", "Ge", "Ge", "Ge", "Ge", "Ge", "Ge", "Ge", "Ge", "Ge", "Ge", "Ge", "Si", "Ge", "Ge", "Ge", "Ge", "Ge", "Ge", "Ge", "Si", "Ge", "Ge", "Ge", "Ge", "Ge", "Si", "Si", "Si", "Ge", "Ge", "Ge", "Ge", "Ge", "Ge", "Ge", "Ge", "Ge", "Ge", "Ge", "Ge", "Ge", "Ge", "Ge", "Si", "Ge", "Ge", "Ge", "Ge", "Ge", "Ge", "Ge", "Si", "Si", "Si", "Si", "Si", "Si", "Si", "Si", "Si", "Si", "Si", "Si", "Si", "Si", "Si", "Si", "Si", "Si", "Si", "Si", "Si", "Si", "Si", "Si", "Si", "Si", "Si", "Si", "Si", "Si", "Si", "Si", "Si", "Si", "Si", "Si", "Si", "Si", "Si", "Si", "Si", "Si", "Si", "Si", "Si", "Si", "Si", "Si", "Si", "Si", "Si", "Si", "Si", "Si", "Si", "Si", "Si", "Si", "Si", "Si", "Si", "Si", "Si", "Si"], "positions_A": [[0.002, 0.034, 0.976], [0.008, 1.327, 2.978], [1.916, 2.775, 3.04], [1.921, 4.085, 0.981], [0.003, 0.032, 5.034], [0.031, 1.349, 7.081], [1.914, 2.762, 7.045], [1.915, 4.03, 5.07], [0.001, 5.463, 0.97], [0.007, 6.734, 2.986], [1.917, 8.169, 2.992], [1.894, 9.494, 0.962], [0.032, 5.43, 5.038], [0.003, 6.744, 7.08], [1.917, 8.166, 7.065], [1.919, 9.475, 5.029], [3.839, 0.038, 0.969], [3.835, 1.349, 3.004], [5.767, 2.749, 2.99], [5.761, 4.088, 0.962], [3.838, 0.03, 5.035], [3.81, 1.375, 7.055], [5.767, 2.745, 7.066], [5.767, 4.048, 5.03], [3.84, 5.465, 0.972], [3.834, 6.739, 2.985], [5.765, 8.157, 3.009], [5.788, 9.493, 0.979], [3.81, 5.426, 5.039], [3.838, 6.75, 7.082], [5.765, 8.163, 7.066], [5.763, 9.481, 5.038], [0.009, 0.034, 9.07], [0.008, 1.33, 11.065], [1.915, 2.773, 11.117], [1.921, 4.074, 9.049], [0.003, 0.032, 13.116], [0.032, 1.348, 15.161], [1.92, 2.768, 15.133], [1.917, 4.031, 13.148], [0.007, 5.444, 9.071], [0.008, 6.733, 11.071], [1.917, 8.165, 11.09], [1.895, 9.509, 9.078], [0.031, 5.434, 13.127], [0.004, 6.749, 15.168], [1.921, 8.183, 15.177], [1.919, 9.473, 13.126], [3.833, 0.039, 9.076], [3.835, 1.355, 11.104], [5.768, 2.748, 11.091], [5.761, 4.101, 9.077], [3.838, 0.03, 13.13], [3.808, 1.348, 15.169], [5.761, 2.747, 15.175], [5.765, 4.047, 13.132], [3.834, 5.446, 9.069], [3.833, 6.741, 11.064], [5.765, 8.157, 11.091], [5.787, 9.519, 9.076], [3.81, 5.43, 13.117], [3.837, 6.745, 15.162], [5.761, 8.174, 15.167], [5.762, 9.477, 13.126], [0.006, -0.005, 17.132], [-0.0, 1.36, 19.04], [1.92, 2.709, 19.024], [1.92, 4.063, 17.1], [-0.0, -0.005, 20.954], [-0.0, 1.356, 22.872], [1.92, 2.715, 22.863], [1.92, 4.075, 20.941], [0.0, -0.002, 24.791], [0.0, 1.355, 26.712], [1.921, 2.712, 26.706], [1.92, 4.071, 24.786], [0.0, -0.006, 28.631], [-0.001, 1.359, 30.547], [1.916, 2.707, 30.532], [1.919, 4.075, 28.623], [0.005, 5.41, 17.138], [0.001, 6.792, 19.035], [1.92, 8.141, 19.043], [1.921, 9.52, 17.147], [-0.001, 5.431, 20.953], [0.0, 6.788, 22.873], [1.92, 8.145, 22.873], [1.92, 9.504, 20.957], [0.0, 5.429, 24.791], [0.0, 6.79, 26.708], [1.921, 8.146, 26.704], [1.921, 9.505, 24.788], [-0.0, 5.426, 28.623], [-0.0, 6.785, 30.54], [1.917, 8.128, 30.519], [1.92, 9.505, 28.62], [3.835, -0.004, 17.137], [3.841, 1.361, 19.043], [5.761, 2.71, 19.043], [5.761, 4.086, 17.145], [3.841, -0.005, 20.955], [3.841, 1.357, 22.869], [5.762, 2.714, 22.871], [5.762, 4.074, 20.955], [3.841, -0.003, 24.786], [3.841, 1.354, 26.704], [5.761, 2.711, 26.703], [5.762, 4.072, 24.788], [3.841, -0.006, 28.621], [3.842, 1.382, 30.513], [5.766, 2.71, 30.519], [5.763, 4.075, 28.614], [3.836, 5.41, 17.136], [3.84, 6.791, 19.035], [5.761, 8.146, 19.029], [5.761, 9.529, 17.128], [3.842, 5.431, 20.953], [3.841, 6.788, 22.873], [5.762, 8.144, 22.87], [5.761, 9.502, 20.951], [3.841, 5.428, 24.792], [3.841, 6.788, 26.713], [5.761, 8.146, 26.705], [5.761, 9.505, 24.787], [3.841, 5.426, 28.632], [3.842, 6.793, 30.548], [5.766, 8.131, 30.526], [5.762, 9.505, 28.623]]}, "run_times": ["r²SCAN+rVV10 relaxation of a strained layer in VASP, 2 runs (4 to 32 atoms): 40 to 1,540 s each on 16 vCPUs (AMD EPYC, Intel Xeon).", "r²SCAN and HSE06 levels of a strained layer in VASP, 2 runs (4 to 32 atoms): 31 to 2,701 s each on 16 vCPUs (AMD EPYC, Intel Xeon).", "r²SCAN levels of a strained layer, without and with spin–orbit coupling, in VASP, 2 runs (4 to 32 atoms): 21 to 576 s each on 16 vCPUs (AMD EPYC, Intel Xeon).", "r²SCAN relaxation of the superlattice in VASP (128 atoms): 858 s on 60 vCPUs (Intel Xeon)."]}